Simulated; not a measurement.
{"formula": "CaPtIn", "space_group": "Pnma", "property": "relaxed structure and formation energy", "method": {"name": "r²SCAN", "program": "our DFT code", "known_error": "On alloys and other crystals with few anions or none in our tests, it missed measured formation enthalpies by 0.05 eV per atom and volumes by 1.5% on average."}, "notes": ["A learned potential took the relaxation's first steps, and DFT finished it. No distortion of lower symmetry was looked for, except any that an order of spins or orbitals brings, so the crystal may be unstable against one.", "The values with spin–orbit coupling rest on a further run, with no atom moved. All the others leave it out. In our tests on six compounds, our DFT code and VASP differed by 0.01 eV per atom on average in the coupling's effect on the formation energy.", "The hull is built from a list of measured and predicted phases of these elements, in the same method. Most of those were relaxed by a learned potential and then loosely by DFT, which in a few left the potential's cell as it was.", "In our tests the cohesive energies of 22 transition metals missed by 0.4 eV per atom on average, and a compound carries its elements' errors in proportion.", "The states at the Fermi level are averaged over about 0.1 eV.", "The formation energy is relative to fcc Ca, fcc Pt and tetragonal In.", "Our list of phases has no other structure of this formula, so none was compared."], "values": {"formation_energy_eV_per_atom": -0.944, "energy_above_hull_meV_per_atom": 0, "cohesive_energy_eV_per_atom": 4.33, "band_gap_eV": 0.0, "states_at_fermi_level_per_eV_per_atom": 0.42, "unenhanced_sommerfeld_coefficient_mJ_per_K2_per_mol_of_atoms": 0.99, "density_g_per_cm3": 8.66, "volume_Å3_per_atom": 22.38, "magnetic_order": "none", "formation_energy_with_spin_orbit_eV_per_atom": -0.917, "band_gap_with_spin_orbit_eV": 0.0, "states_at_fermi_level_with_spin_orbit_per_eV_per_atom": 0.43, "dimensions_of_bonding": 3, "is_polar": false, "nearest_neighbours_Å": {"Pt–In": 2.76, "Ca–Pt": 3.06}, "neighbours": {"Ca": "5 Pt (1 at 3.06, 2 at 3.12 and 2 at 3.13 Å), 6 In at 3.34 to 3.45 Å and 4 Ca (2 at 3.73 and 2 at 3.84 Å)", "Pt": "4 In (1 at 2.76, 2 at 2.77 and 1 at 2.81 Å) and 5 Ca (1 at 3.06, 2 at 3.12 and 2 at 3.13 Å)", "In": "4 Pt (1 at 2.76, 2 at 2.77 and 1 at 2.81 Å), 2 In at 3.27 Å and 6 Ca at 3.34 to 3.45 Å [distorted cuboctahedron]"}, "lowest_mixture_of_other_formulas": [{"formula": "Ca2Pt2In", "space_group": "C2/c", "share_of_atoms": 0.556, "formation_energy_eV_per_atom": -0.988, "structure_is_from": "the Materials Project"}, {"formula": "CaPtIn2", "space_group": "Cmcm", "share_of_atoms": 0.444, "formation_energy_eV_per_atom": -0.824, "structure_is_from": "the Materials Project"}], "energy_above_that_mixture_meV_per_atom": -29}, "measured": ["Measured at an unlisted temperature: a = 7.280 Å, b = 4.372 Å and c = 8.356 Å (Dascoulidou-Gritner and Schuster, Zeitschrift für anorganische und allgemeine Chemie 620, 1151, 1994; COD 1527282). The relaxed volume is 1.0% larger. In the measured cell, the relaxed fractional coordinates put every atom within 0.02 Å of its measured place.", "Measured: volume 22.16 Å³/atom (diffraction)."], "structure": {"cell": {"a": 7.283, "b": 4.389, "c": 8.403}, "sites": [["Ca", "4c", 0.0307, 0.25, 0.1775], ["Pt", "4c", 0.2685, 0.25, 0.8767], ["In", "4c", 0.1487, 0.25, 0.5649]], "relaxed_in": "r²SCAN", "before_relaxation": {"source": "a measured one from the Crystallography Open Database", "space_group": "Pnma", "cell": {"a": 7.28, "b": 4.372, "c": 8.356}, "sites": [["Ca", "4c", 0.0291, 0.25, 0.1787], ["Pt", "4c", 0.2702, 0.25, 0.8759], ["In", "4c", 0.1484, 0.25, 0.565]]}}, "notes_on_the_results": {"notes": ["The relaxed crystal is itself among the listed phases, one from the Materials Project, and the Materials Project or the COD lists a sample in its space group.", "No lower state came from starting with parallel or opposed spins."]}, "run_times": {"relaxation_and_ground_state": ["The learned potential PET-MAD, first guess at the structure, which DFT may not use (12 atoms): 10 s on 4 vCPUs (AMD EPYC).", "Our DFT code, r²SCAN single point, 8 runs (12 atoms): from 11 s (128 k-points, light settings) to 3.0 min (128 k-points, spin-polarised, light settings) on 4 vCPUs, summing to 12 min.", "Our DFT code, r²SCAN single point, 3 runs (spin-polarised, light settings): from 19 s (12 atoms, 128 k-points) to 23 s (24 atoms, 64 k-points) on 16 vCPUs (AMD EPYC), summing to 65 s.", "Our DFT code, r²SCAN relaxation (12 atoms, 144 k-points, 6 steps): 26 s on 16 vCPUs (AMD EPYC).", "Our DFT code, r²SCAN single point with band energies (12 atoms, 168 k-points, bands at 170 k-points): 16 s on 16 vCPUs (AMD EPYC).", "Our DFT code, r²SCAN single point with density of states (12 atoms, 72 k-points, 576-point k-mesh for the density of states): 67 s on 4 vCPUs (Intel Xeon Platinum 8488C).", "Our DFT code, r²SCAN+SOC single point with density of states (12 atoms, 72 k-points, 576-point k-mesh for the density of states): 11 s on one H100 GPU.", "Together these used 81 vCPU-minutes and 11 s of an H100."]}}